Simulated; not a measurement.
{"formula": "RhTe6I3", "space_group": "R-3c", "property": "point defect", "of": {"defect": "O on I's site"}, "method": {"name": "HSE06 supercell at one k-point, with the atoms held where r²SCAN+rVV10 left them after a search in PBEsol, and corrected for its size", "program": "VASP 6.6.1, with our DFT code for the band gap and the permittivities, and pydefect 0.10.1 for the correction", "known_error": "Only two deep acceptors' levels were checked, which were 0.06 and 0.13 eV deeper than measured; it binds localised holes less deeply than our study in r²SCAN, by up to 2 eV in the widest gaps."}, "notes": ["Charges from +1 to −1 were calculated, in a supercell of 60 atoms whose images lie 10.0 Å apart. There, at one mean-value k-point, away from Γ, VASP relaxed ten defect structures with PBEsol, and then, with r²SCAN+rVV10, the best at each charge that the defect held. A relaxation stops, often at its first step in the second functional, once it is predicted to gain under 4 meV more in the first or 8 meV in the second, and that gain is counted. One that runs out of steps may have up to 50 meV left. The size correction (after Kumagai and Oba) uses a static permittivity of 14 to 43 by axis.", "Only the nearest neighbours are listed, so longer bonds may be left out.", "The remaining notes are on the crystal's structure and ground state.", "Without spin–orbit coupling, a narrow gap in r²SCAN+rVV10 of a compound of Sb, Te, Hg or Tl can be too wide as well as too narrow.", "With spin–orbit coupling a gap in r²SCAN+rVV10 is usually too narrow, so it needn't be nearer the real one than the gap without."], "caution": "Some of these results are doubtful; see the notes after them.", "structure": {"cell": {"a": 15.436, "c": 9.989}, "sites": [["Rh", "6a", 0, 0, 0.25], ["Te", "36f", 0.0679, 0.1635, 0.095], ["I", "18e", 0.7319, 0, 0.25]], "relaxed_in": "r²SCAN+rVV10", "starting_structure": "a calculated one from the Materials Project"}, "values": {"host_band_gap_eV": 1.43, "stable_charges": [0, -1], "further_charges_may_be_stable": true, "transition_levels": [{"charges": "0/-1", "above_valence_band_eV": null, "below_conduction_band_eV": null}]}, "ground_state": {"method": "r²SCAN+rVV10", "program": "our DFT code", "energy_above_hull_meV_per_atom": 0, "magnetic_order": "none"}, "notes_on_the_results": {"notes": ["VASP then ran HSE06 on four of the defect's structures and on the perfect cell, with the atoms held. Those are the states that were stable in r²SCAN or might become so, and the hybrid hasn't tested any other charge. The valence-band top is the perfect cell's highest level, moved by r²SCAN's step from its k-point to the true top, and the gap of 1.4 eV is HSE06's by our DFT code. These values leave out spin–orbit coupling, which narrows the ground state's gap by 0.11 eV.", "A carrier is widely spread in the hybrid. In so small a cell its exchange with itself and the size correction then make its level too deep, so that isn't settled. In our tests such acceptors came out 0.15 to 0.35 eV deeper than measured.", "As the Fermi level rises through the gap, the defect's charge goes from 0 to −1. (0/−1) isn't settled, and came out 0.36 eV above the valence-band top and 1.07 eV below the conduction-band bottom. No positive state was found to be stable in the gap (but no starting structure put a second hole into the first one's distortion).", "Counting from the valence-band top, the study from r²SCAN+rVV10's energies, in the same gap, has (0/−1) at 0.39 eV. That study's energy at a charge of 0 isn't plain r²SCAN's, whose self-interaction tends to spread a carrier. The trapped hole's energy is taken from its orbital, as calculated in the same structure without that carrier.", "At a charge of −1, it has 2 Te at 2.07 Å, where I had 2 Te at 3.09 Å and 2 I at 3.76 Å (of which 2 I are now 4.05 Å away), and lies 0.9 Å off the site. At a charge of 0, with one unpaired electron and 45% of the atoms' spin on one Te, it has 2 Te at 1.96 to 2.14 Å, where I had 2 Te at 3.09 Å and 2 I at 3.76 Å (of which 2 I are now 4.03 to 4.07 Å away), and lies 0.9 Å off the site.", "At a charge of 0 a carrier has a wide orbital, which in so small a cell gains up to 0.06 eV too much by exchange with itself, so it may be bound that much less. With self-interaction taken out, the study in r²SCAN traps a hole 0.39 eV from the valence-band top, at a charge of 0. Methods can differ by half an eV or more on such a carrier, even on one structure.", "The remaining notes are on the crystal's structure and ground state.", "The ground state's band edges weren't searched for again with spin–orbit coupling, so its gap with that may be too wide."]}, "run_times": {"this_property": ["Our DFT code, r²SCAN single point, 2 runs (20 atoms): 26 s (3×3×3 k-mesh) and 47 s (4×4×4 k-mesh) on 4 vCPUs (AMD EPYC).", "Our DFT code, r²SCAN single point with band energies, 2 runs (20 atoms, 3×3×3 k-mesh): 15 s (bands at 25 k-points) and 18 s (bands at 37 k-points) on 16 vCPUs (AMD EPYC).", "Our DFT code, r²SCAN single point with band energies (20 atoms, 3×3×3 k-mesh, bands at 4 k-points): 22 s on 4 vCPUs (Intel Xeon).", "Our DFT code, HSE06 single point with band energies (20 atoms, 3×3×3 k-mesh, bands at 5 k-points): 4.5 min on 32 vCPUs (Intel Xeon).", "Our DFT code, r²SCAN DFPT Γ-point phonons, permittivity and Born charges with their ground state (20 atoms, 32 k-points, 250-point k-mesh for the density and further k-points of its own for the field's response): 5.4 min on 16 vCPUs (AMD EPYC).", "pydefect, finite-size charge corrections, 31 runs: 2 to 4 s each on 4 vCPUs, summing to 95 s.", "Its runs, timed or not, include those on the perfect crystal, and the semilocal search for the defect's structures."]}}